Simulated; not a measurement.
{"formula": "RbNa2TaO4", "space_group": "I-42m", "property": "Bader charges", "method": {"name": "r²SCAN, with Bader's analysis of the density", "program": "our DFT code", "known_error": "In our tests on over 100 crystals, our DFT code's and VASP's mean charges of an element differed by 0.01 e in the median, and by about 0.3 e at most, in perchlorates, where our DFT code's match a calculation with all the electrons."}, "notes": ["A Bader charge is not an oxidation state: in a salt it's usually smaller, and in an alloy it also counts how the atoms share the space.", "Our own script averages the atoms' charges, and gives any maximum of the density on a bond between two like atoms of a non-metal or metalloid to those atoms.", "The values leave out spin–orbit coupling.", "The remaining notes are on the crystal's structure and ground state.", "In a wide-gap oxide of Ti, V, Nb, Ta, Mo or W, the gap in r²SCAN is typically 0 to 15% below the measured edge of absorption, by our tests."], "structure": {"cell": {"a": 5.921, "c": 7.659}, "sites": [["Rb", "2a", 0, 0, 0], ["Na", "4d", 0, 0.5, 0.25], ["Ta", "2b", 0, 0, 0.5], ["O", "8i", 0.1815, 0.1815, 0.3605]], "relaxed_in": "r²SCAN", "starting_structure": "a calculated one from the Alexandria database"}, "values": {"mean_charges_e": {"Rb": 0.84, "Na": 0.88, "Ta": 2.74, "O": -1.34}, "mean_basin_volumes_Å3": {"Rb": 25.1, "Na": 9.3, "Ta": 12.1, "O": 19.6}}, "ground_state": {"method": "r²SCAN", "program": "our DFT code", "energy_above_hull_meV_per_atom": 35, "magnetic_order": "none"}, "run_times": {"this_property": ["Our DFT code, r²SCAN single point with Bader charges (8 atoms, 7×7×7 k-mesh): 8 s on 4 vCPUs (Intel Xeon)."]}}